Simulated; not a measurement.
{"formula": "CaNbO4", "space_group": "P-1", "property": "Bader charges", "method": {"name": "r²SCAN, with Bader's analysis of the density", "program": "our DFT code", "known_error": "In our tests on over 100 crystals, our DFT code's and VASP's mean charges of an element differed by 0.01 e in the median, and by about 0.3 e at most, in perchlorates, where our DFT code's match a calculation with all the electrons."}, "notes": ["Sites are numbered by element in the order of the structure's list, and are given only where an element's atoms differ by 0.05 e or more.", "A Bader charge is not an oxidation state: in a salt it's usually smaller, and in an alloy it also counts how the atoms share the space.", "Our own script averages the atoms' charges, and gives any maximum of the density on a bond between two like atoms of a non-metal or metalloid to those atoms.", "The remaining notes are on the crystal's structure and ground state.", "In a wide-gap oxide of Ti, V, Nb, Ta, Mo or W, the gap in r²SCAN is typically 0 to 15% below the measured edge of absorption, by our tests."], "structure": {"cell": {"a": 5.289, "b": 5.408, "c": 6.408, "alpha": 70.84, "beta": 78.31, "gamma": 83.44}, "sites": [["Ca", "2i", 0.2029, 0.4249, 0.235], ["Nb", "2i", 0.2723, 0.0827, 0.8496], ["O", "2i", 0.0158, 0.8058, 0.9269], ["O", "2i", 0.1766, 0.3476, 0.6175], ["O", "2i", 0.4873, 0.0544, 0.3848], ["O", "2i", 0.4966, 0.7532, 0.041]], "relaxed_in": "r²SCAN", "starting_structure": "a calculated one from the Alexandria database"}, "values": {"mean_charges_e": {"Ca": 1.65, "Nb": 2.8, "O": -1.11}, "charges_of_unlike_sites_e": {"O1": -1.31, "O2": -1.17, "O3": -0.67, "O4": -1.29}, "mean_basin_volumes_Å3": {"Ca": 12.4, "Nb": 9.4, "O": 15.5}}, "ground_state": {"method": "r²SCAN", "program": "our DFT code", "energy_above_hull_meV_per_atom": 67, "magnetic_order": "none"}, "run_times": {"this_property": ["Our DFT code, r²SCAN single point with Bader charges (12 atoms, 240 k-points): 10 s on 16 vCPUs (AMD EPYC)."]}}